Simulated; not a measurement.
{"formula": "C14H12CdN8S2", "space_group": "C2/c", "property": "band gap under pressure", "method": {"name": "r²SCAN+rVV10, from cells of slightly less and more volume with the shape and atoms relaxed, at 0 K", "program": "dft", "known_error": "In our tests of r²SCAN on nine mostly stiff crystals without moments, the gap's dE/d ln V was on average 1.0 eV from the measured one and its dE/dP 7 meV per GPa, though a soft crystal's error per GPa can be many times that."}, "notes": ["The remaining notes are on the crystal's structure and ground state.", "The gap in r²SCAN+rVV10 is typically 20 to 30% too narrow, by our tests."], "caution": "Some of these results are doubtful; see the notes after them.", "structure": {"cell": {"a": 22.763, "b": 9.364, "c": 7.83, "beta": 98.79}, "sites": [["Cd", "4c", 0.25, 0.25, 0], ["C", "8f", 0.0216, 0.1362, 0.4726], ["C", "8f", 0.0313, 0.12, 0.9606], ["C", "8f", 0.0463, 0.2829, 0.4515], ["C", "8f", 0.0527, 0.0154, 0.4329], ["C", "8f", 0.1371, 0.4389, 0.804], ["C", "8f", 0.1369, 0.2404, 0.6755], ["C", "8f", 0.2144, 0.0797, 0.3493], ["N", "8f", 0.0906, 0.4472, 0.6811], ["N", "8f", 0.0912, 0.3191, 0.6003], ["N", "8f", 0.1668, 0.3134, 0.8059], ["N", "8f", 0.2406, 0.0138, 0.9263], ["H", "8f", 0.0121, 0.3651, 0.4459], ["H", "8f", 0.0557, 0.2139, 0.9304], ["H", "8f", 0.0673, 0.2895, 0.3352], ["H", "8f", 0.0934, 0.0276, 0.3779], ["H", "8f", 0.1511, 0.4755, 0.3931], ["H", "8f", 0.1473, 0.1342, 0.6356], ["S", "8f", 0.1774, 0.2103, 0.2451]], "relaxed_in": "r²SCAN+rVV10", "starting_structure": "a measured one from the Crystallography Open Database"}, "values": {"gap_slope_with_pressure_meV_per_GPa": -3.8, "gap_slope_with_log_volume_eV": 0.06, "least_direct_gap_slope_with_log_volume_eV": 0.1, "hydrostatic_bulk_modulus_GPa": 16.2}, "ground_state": {"method": "r²SCAN+rVV10", "program": "dft", "energy_above_hull_meV_per_atom": 236, "band_gap_eV": 3.78, "magnetic_order": "none"}, "notes_on_the_results": {"notes": ["With 2% less and more volume (steps of 0.02 in ln V), and the shape and atoms relaxed, the pressure changes by +0.35 and −0.30 GPa, which is a bulk modulus of 16.2 GPa. Each 1% of volume changes a by 0.36%, b by 0.26% and c by 0.42%, and the angles too.", "The r²SCAN+rVV10 gap changes by −4 meV when squeezed and by −2 meV when stretched, so dE/d ln V is 0.06 eV and dE/dP is −3.8 meV per GPa. The two sides differ, so that slope is rough.", "The least direct gap changes by −3 meV when squeezed and by +1 meV when stretched, so its dE/d ln V is 0.10 eV and its dE/dP is −6.0 meV per GPa. The two sides differ, so that slope is rough.", "A slope of under 1 eV in the volume is within the method's error, so even its sign is unsure."]}, "run_times": {"this_property": ["r²SCAN+rVV10 relaxation in a fixed cell, 9 runs (74 atoms, 60 k-points): from 53 s (9 steps) to 3.4 min (10 steps) on 16 vCPUs, summing to 16 min.", "r²SCAN+rVV10 single point with band energies, 3 runs (74 atoms, 15 k-points, bands at 28 k-points): 24 to 42 s each on 16 vCPUs (Intel Xeon), summing to 92 s.", "Together these used 4.7 vCPU-hours."]}}